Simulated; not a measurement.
{"formula": "Pt2B", "space_group": "P6_3/mmc", "property": "a structure, formation energy and energy above competing phases from up to four learned potentials", "method": {"name": "a look by learned potentials, starting from the crystal as relaxed in r²SCAN", "program": "UPET 0.3.1; MACE 0.3.16; ASE 3.30", "run_in": "the learned potential PET-MAD", "as_run": ["Learned potentials relaxed the crystal again, with its symmetry kept, so the structure and all values here come from their relaxations and not from DFT's. They give no moments and no gap. This is PET-MAD's structure."], "in_general": "Up to four learned potentials, and not DFT, relax the crystal, its elements and its likeliest competing phases: PET-MAD 1.6 and PET-OMATPES, which learned r²SCAN, and PET-OMat and MACE-MPA-0, which learned PBE. The first that suits it gives the values. None has dispersion or tells magnetic orders apart. For nine in ten dense, nonmagnetic crystals, volume was within 1% of r²SCAN's, and energy above competing phases within 25 meV per atom. ASE relaxes each structure, and our own scripts compare their energies. A gas is taken as a solid, with a fixed correction to r²SCAN's gas in the potentials that learned that functional."}, "notes": ["potential | learned from | space group | volume (Å³ per atom) | formation energy (eV per atom) | height above the lowest mixture (meV per atom) | height above the formula's lowest other listed structure (meV per atom)", "Fixed settings of the potentials' relaxations of a crystal and its competing phases, unless a run says otherwise: BFGS moves the atoms and the cell together, in steps of up to 0.15 Å, until the forces are under 0.003 eV/Å or ten energies in a row lie within 0.04 meV per atom. It stops after 300 steps, or fewer in a cell of over 20 atoms, and has then settled only if its energy moved by under 2 meV per atom in the last fifth of those steps."], "structure": {"cell": {"a": 2.928, "c": 10.333}, "sites": [["Pt", "4f", "1/3", "2/3", 0.6162], ["B", "2c", "1/3", "2/3", 0.25]], "relaxed_in": "r²SCAN", "starting_structure": "a calculated one from the Materials Project"}, "values": {"volume_in_a_learned_potential_at_its_own_relaxed_structure_in_Å³_per_atom": 12.85, "formation_energy_in_a_learned_potential_at_its_own_relaxed_structures_in_eV_per_atom": -0.202, "energy_above_competing_phases_in_a_learned_potential_at_its_own_relaxed_structures_in_meV_per_atom": 68}, "notes_on_the_results": {"notes": ["Learned potentials relaxed the crystal again, with its symmetry kept, so the structure and all values here come from their relaxations and not from DFT's. They give no moments and no gap. This is PET-MAD's structure.", "Relaxed Pt₂B: space group P6_3/mmc, 6 atoms in the primitive cell, 12.85 Å³ per atom, 17.27 g/cm³", "{\"group\": \"P6_3/mmc\", \"cell\": {\"a\": 2.946, \"c\": 10.258}, \"sites\": [[\"Pt\", \"4f\", \"1/3\", \"2/3\", 0.6157], [\"B\", \"2c\", \"1/3\", \"2/3\", 0.25]]}", "Neighbours: Pt has 3 B at 2.19 Å and 10 Pt (1 at 2.76, 3 at 2.92 and 6 at 2.95 Å). B has 6 Pt at 2.19 Å [BPt₆ trigonal prism].", "PET-MAD | r²SCAN | P6_3/mmc | 12.85 | −0.202 | 20 | 68", "PET-OMATPES | r²SCAN | P6_3/mmc | 12.82 | −0.200 | 45 | 85", "PET-OMat | PBE | P6_3/mmc | 13.02 | −0.187 | 27 | 68", "MACE-MPA-0 | PBE | P6_3/mmc | 13.18 | −0.196 | 4 | 57", "Each potential's energies are on its own scale. It relaxed the elements too, and the listed phases that were likeliest to compete: 5 compounds of other formulas and one other structure of this formula. In PET-MAD the energy above these competing phases is 68 meV per atom, which is the height above the lowest other listed structure.", "In PET-MAD, the lowest mixture is 52% Pt₈B₃ (from our own calculations, space group Pmm2) and 48% Pt₃B₂ (from Alexandria, space group R-3c), by atoms. In PET-OMATPES and PET-OMat, it is 56% Pt₃B₂ (from Alexandria, space group R-3c) and 44% Pt₃B (structure by analogy, space group P222_1), by atoms. In MACE-MPA-0, it is 58% Pt₅B₂ (from Alexandria, space group C2/c) and 42% Pt₃B₂ (from Alexandria, space group R-3c), by atoms. In each potential, the formula's lowest other listed structure is Pt₂B (structure by analogy, space group Pnnm).", "Relaxing the crystal took 10 steps in PET-MAD, 7 steps in PET-OMATPES (from PET-MAD's result), 10 steps in PET-OMat and 8 steps in MACE-MPA-0."], "on_the_method": {"caveats": ["This is the hexagonal structure that was first published. A later study finds Pt₂B to be monoclinic."]}}, "run_times": {"this_calculation": ["The learned potentials MACE-MPA-0, PET-MAD, PET-OMat and PET-OMATPES, relaxation in each, 10 runs: from 17 s (6 atoms) to 40 s (14 atoms) on 4 vCPUs (AMD EPYC), summing to 5.2 min."]}}